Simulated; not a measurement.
{"formula": "LaPd4Pt2", "space_group": "I4/mmm", "property": "Bader charges", "method": {"name": "r²SCAN, with Bader's analysis of the density", "program": "our DFT code", "known_error": "In our tests on over 100 crystals, our DFT code's and VASP's mean charges of an element differed by 0.01 e in the median, and by about 0.3 e at most, in perchlorates, where our DFT code's match a calculation with all the electrons."}, "notes": ["A Bader charge is not an oxidation state: in a salt it's usually smaller, and in an alloy it also counts how the atoms share the space.", "Our own script averages the atoms' charges, and gives any maximum of the density on a bond between two like atoms of a non-metal or metalloid to those atoms.", "Electrons between the atoms, as in an electride, count as an atom's unless the density has a maximum there.", "The values leave out spin–orbit coupling."], "values": {"mean_charges_e": {"La": 1.66, "Pd": -0.22, "Pt": -0.38}, "mean_basin_volumes_Å3": {"La": 19.1, "Pd": 16.8, "Pt": 18.2}}, "structure": {"cell": {"a": 6.76, "c": 5.364}, "sites": [["La", "2a", 0, 0, 0], ["Pd", "8h", 0.2953, 0.2953, 0], ["Pt", "4d", 0, 0.5, 0.25]], "relaxed_in": "r²SCAN", "starting_structure": "a calculated one from the Alexandria database"}, "ground_state": {"method": "r²SCAN", "program": "our DFT code", "energy_above_hull_meV_per_atom": 28, "magnetic_order": "none"}, "run_times": {"this_property": ["Our DFT code, r²SCAN single point with Bader charges (7 atoms, 9×9×9 k-mesh): 19 s on 4 vCPUs (AMD EPYC)."]}}